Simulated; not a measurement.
{"formula": "Sr2MnAs2", "space_group": "Cmc2_1", "property": "effective masses", "method": {"name": "r²SCAN+rVV10 without spin–orbit coupling or phonons, as the bare bands' conductivity masses, averaged over each edge's carriers at 300 K", "program": "The DFT code and BoltzTraP2 26.3.1", "known_error": "We have no test on magnets, whose masses depend strongly on the functional."}, "notes": ["A carrier's mass is the harmonic mean over directions.", "The distance to the next band is the least at one k-point, among the states within 0.1 eV of the edge.", "The masses are averaged over magnetic domains.", "The moments are held in their order, which a real crystal may have lost at 300 K. Another order, even of nearly the same energy, can halve or double a heavy mass.", "The remaining notes are on the crystal's structure and ground state.", "Without a U, the gap in r²SCAN+rVV10 of a compound with moments on an open d shell can be several times too narrow.", "r²SCAN+rVV10 can choose the wrong magnetic order, or give one to a crystal that really has none."], "values": {"electron_mass_mₑ": 0.56, "electron_masses_by_direction_mₑ": {"along a": 0.3, "along c": 0.95, "along b": 1.0}, "electron_density_of_states_mass_mₑ": 0.63, "effective_density_of_conduction_states_at_300_K_per_cm3": 1.3e+19, "distance_to_the_next_conduction_band_of_its_spin_eV": 0.25, "hole_mass_mₑ": 1.9, "hole_masses_by_direction_mₑ": {"along b": 1.5, "along c": 1.8, "along a": 2.6}, "hole_density_of_states_mass_mₑ": 2.1, "effective_density_of_valence_states_at_300_K_per_cm3": 7.7e+19, "distance_to_the_next_valence_band_of_its_spin_eV": 0.01}, "structure": {"cell": {"a": 4.381, "b": 16.421, "c": 7.649}, "sites": [["Sr", "4a", 0, 0.0361, 0], ["Sr", "4a", 0, 0.2063, 0.331], ["Mn", "4a", 0, 0.4076, 0.1433], ["As", "4a", 0, 0.1663, 0.7215], ["As", "4a", 0, 0.44, 0.7976]], "relaxed_in": "r²SCAN+rVV10", "starting_structure": "a calculated one from the Alexandria database"}, "ground_state": {"method": "r²SCAN+rVV10", "program": "dft", "energy_above_hull_meV_per_atom": 30, "magnetic_order": "antiferromagnetic"}, "notes_on_the_results": {"notes": ["The magnetic cell is twice as large as the crystal's primitive cell. That folds the bands, so the next band can be the same one, brought from another wavevector.", "The remaining notes are on the crystal's structure and ground state.", "The crystal lies 30 meV per atom above another structure of this formula, one from Alexandria in space group Ibam."]}, "run_times": {"this_property": ["r²SCAN+rVV10 single point with band energies, 6 runs (20 atoms, 80 k-points, spin-polarised): from 45 s (bands at 32 k-points) to 6.4 min (bands at 320 k-points) on 16 vCPUs, summing to 18 min.", "BoltzTraP2, band interpolation and Boltzmann transport (20 atoms, 16 bands, 732 irreducible k-points): 16 s on 4 vCPUs (AMD EPYC).", "Together these used 4.8 vCPU-hours."]}}